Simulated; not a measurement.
{"formula": "In2Te3", "space_group": "I4_1md", "property": "point defect", "of": {"defect": "Sb on Te's site", "site": ["Te", "8b", 0, 0.2385, 0.2251]}, "method": {"name": "r²SCAN+rVV10 supercell at one k-point, searched from several starting structures in PBEsol, corrected for its size, and set against HSE06's band edges", "program": "VASP 6.6.1, with our DFT code for the band edges and the permittivity, and pydefect 0.10.1 for the correction", "known_error": "Twenty-four acceptors' levels were 0.26 eV from measured ones on average, and mostly too deep; formation energies were 0.5 eV off for Schottky and Frenkel pairs, nearly all in halides, and a like calculation of neutral oxygen vacancies was 0.8 eV off."}, "notes": ["Charges from +1 to −1 were calculated, in a supercell of 50 atoms whose images lie 12.4 Å apart. There, at one mean-value k-point, away from Γ, VASP relaxed eleven defect structures with PBEsol, and then, with r²SCAN+rVV10, the best at each charge that the defect held. A relaxation stops, often at its first step in the second functional, once it is predicted to gain under 4 meV more in the first or 8 meV in the second, and that gain is counted. One that runs out of steps may have up to 50 meV left. The size correction (after Kumagai and Oba) uses a static permittivity of 8.1 to 9.8 by axis. Of two sites it is on the one that is lowest at a charge of −1, by 0.35 eV in PBEsol. Its other charges were started only there, and on another site its levels may differ.", "The remaining notes are on the crystal's structure and ground state.", "The gap in r²SCAN+rVV10 is typically 20 to 30% too narrow, by our tests.", "With spin–orbit coupling a gap in r²SCAN+rVV10 is usually too narrow, so it needn't be nearer the real one than the gap without."], "caution": "Some of these results are doubtful; see the notes after them.", "values": {"host_band_gap_eV": 1.92, "stable_charges": [1, 0, -1], "transition_levels": [{"charges": "+1/0", "above_valence_band_eV": 0.37, "below_conduction_band_eV": 1.55}, {"charges": "0/-1", "above_valence_band_eV": 0.58, "below_conduction_band_eV": 1.33}], "formation_energy_with_fermi_level_at_valence_band_top_eV": {"+1": 1.2, "0": 1.57, "-1": 2.15}, "formation_energy_with_fermi_level_in_mid_gap_eV": 1.2, "growth_for_these_energies": {"favours_the_defect": "most", "chemical_potentials_from_elements_at_0_K_eV": {"Sb": -0.25, "Te": -0.05}, "in_equilibrium_with": ["the phases into which the crystal would decompose, in its place", "solid In₇Te₁₀ from the Materials Project", "solid In₂Te₅ (structure by analogy)", "solid Sb₂Te₃ from the Materials Project"]}, "unpaired_electrons": {"+1": 0, "0": 1, "-1": 0}, "capture_of_a_carrier": {"charge_before": 0, "captures": "electron", "zero_phonon_line_eV": 1.33, "relaxation_energy_eV": 0.32, "mean_phonon_energy_meV": 12, "huang_rhys_factor": 26.6, "classical_barrier_to_nonradiative_capture_eV": 0.79, "emission_peak_if_radiative_eV": 1.01, "emission_width_at_300_K_eV": 0.31}}, "structure": {"cell": {"a": 8.071, "c": 12.424}, "sites": [["In", "8b", 0, 0.2342, 0], ["Te", "4a", 0, 0, 0.6119], ["Te", "8b", 0, 0.2385, 0.2251]], "relaxed_in": "r²SCAN+rVV10", "starting_structure": "a calculated one from the Alexandria database"}, "ground_state": {"method": "r²SCAN+rVV10", "program": "our DFT code", "energy_above_hull_meV_per_atom": 39, "magnetic_order": "none"}, "notes_on_the_results": {"notes": ["Aligned by the mean electrostatic potential, HSE06's valence-band top lies 0.21 eV below r²SCAN+rVV10's, and its conduction-band bottom 0.22 eV above r²SCAN+rVV10's, whose gap is 1.48 eV with the supercell's settings. These values leave out spin–orbit coupling, which narrows the ground state's gap by 0.21 eV. Unless it is said below, a deep level stays put while those edges move, so its depth changes by that edge's shift.", "At a charge of −1, it has 3 In at 2.77 to 2.81 Å, where Te had 3 In at 2.80 to 2.85 Å. At a charge of 0, with one unpaired electron and 53% of the atoms' spin on one Sb and one Te, it has 3 In at 2.80 to 2.85 Å, where Te had 3 In at 2.80 to 2.85 Å. At a charge of +1, it has 3 In at 2.79 to 2.88 Å and 1 Te at 3.02 Å, where Te had 3 In at 2.80 to 2.85 Å, and lies 0.6 Å off the site, and one Te atom has moved 0.9 Å towards the defect's site.", "These energies put the crystal 33 meV per atom above its competing phases of other formulas, so it is taken as level with them, which narrows the chemical potentials' range or fixes them.", "At a charge of 0 the defect can capture an electron from the conduction-band bottom, which frees 1.33 eV. The atoms then move, by 10.4 amu^½ Å in mass-weighted distance, and give 0.32 eV to phonons, so the emission peaks at 1.01 eV. Of that relaxation, 0.06 eV is the correction for the cell's size, mostly for the ions' polarisation beyond it. The motion and its forces are only those within the cell. By the forces that set off that motion, the phonons' mean energy is 12 meV, and so the Huang–Rhys factor is 27. That makes the band 0.15 eV wide at half its height in the cold, and 0.31 eV at 300 K. The two states' parabolas cross 0.79 eV up, which is the classical barrier to capture without light. Any error in HSE06's gap passes into these energies. Stiff modes rule the phonons' mean energy, so the Huang–Rhys factor is a lower bound. In our tests in GaN, this method's emission peaks were 0.15 to 0.9 eV too low.", "The charge 0 is stable by only 0.11 eV, which is within this method's error, so it may not be stable at all. Only the nearest neighbours are listed, so longer bonds may be left out.", "The remaining notes are on the crystal's structure and ground state.", "The crystal lies 39 meV per atom above another structure of this formula, one from our own calculations in space group Cc."]}, "run_times": {"this_property": ["Our DFT code, r²SCAN single point, 2 runs (10 atoms): 11 s (3×3×3 k-mesh) and 19 s (5×5×5 k-mesh) on 4 vCPUs (AMD EPYC).", "Our DFT code, r²SCAN single point with band energies, 2 runs (10 atoms, 3×3×3 k-mesh): 14 s (bands at 8 k-points) and 30 s (bands at 37 k-points) on 4 vCPUs (AMD EPYC).", "Our DFT code, HSE06 single point with band energies (10 atoms, 3×3×3 k-mesh, bands at 1 k-point): 50 s on 16 vCPUs (AMD EPYC).", "Our DFT code, r²SCAN single point with band energies (10 atoms, 75 k-points, bands at 4 k-points): 13 s on 4 vCPUs (AMD EPYC).", "Our DFT code, r²SCAN DFPT Γ-point phonons, permittivity and Born charges with their ground state (10 atoms, 75 k-points, further k-points of its own for the field's response): 72 s on 16 vCPUs (AMD EPYC).", "pydefect, finite-size charge corrections, 12 runs: 2 to 4 s each on 4 vCPUs, summing to 30 s.", "Its runs, timed or not, include those on the perfect crystal, and any on an element, but not those behind its hull of competing phases."]}}